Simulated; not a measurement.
{"property": "binding energies and charge levels of a defect pair", "host": "wurtzite ZnO", "formula": "ZnO", "space_group": "P6_3mc", "defect": "Ga on a site of Zn next to Si on a site of Zn", "symbol": "Ga_Zn–Si_Zn", "method": "The defects' values and the gaps are calculated by DFT, and not measured. The main ones are the hybrid HSE06's, with PBE0's and r²SCAN's beside them where those were obtained. The program is the DFT code, a plane-wave PAW code, at 420 eV, with one mean-value k-point in each supercell. In every functional the cell is held at r²SCAN's lattice, and the host's sites and the distances between them are r²SCAN's. At each charge r²SCAN relaxed many starts in the small cell (sites, bonds made or broken, spins and random moves), and the best of those in the main cell. HSE06 then relaxed the best few at the charges that might be stable, with further starts where a carrier might settle on one atom. PBE0, whose gap is wider, relaxed HSE06's lowest states again. Charged cells have Kumagai and Oba's correction (Phys. Rev. B 89, 195205), by our own code, with the static permittivity. Band edges are the perfect crystal's in the same functional, a hybrid's from a coarse mesh plus r²SCAN's change to a fine one, and they aren't shifted to the measured gap. As a check of the size, r²SCAN's lowest structures were relaxed again in the large cell. There is no spin–orbit coupling, dispersion term or vibrational energy. Each run's spin is collinear and fixed. Open shells with no net spin were tried only on dangling bonds in a covalent crystal, or where some moments had turned over by themselves. Holes on separate anions were mostly tried only with parallel spins, so their net spin is undecided.", "known_error": "Against 60 measured levels of pairs, most of them in Si and none a deep one in an oxide, this method's HSE06 missed by 0.09 eV on average and by at most 0.42, so close levels or spins may be in the wrong order, and 14 of the 60 came out metastable or at or beyond a band's edge. Against 18 measured binding energies HSE06 missed by 0.21 eV on average and by at most 0.74, nearly always binding too strongly. Other functionals' values weren't checked against measurements. Levels in wide-gap oxides and nitrides are probably less sure, since they move with the share of exact exchange. The large cell moved about 95% of r²SCAN's levels and bindings by 0.09 eV or less, though it tends to move a layered host's further. Searching 61 defects again, with three times the random moves, found a lower state in HSE06 for 5 of them, by 0.2 to 0.5 eV, and at 7 of 183 stable charges.", "definitions": "The two parts are nearest neighbours of their kinds of site, and an interstitial lies beside its partner or on an atom beside it. A binding energy is the separate parts' energy less the pair's, so it's positive where they attract. At a fixed charge the parts share it in the cheapest way that their counted states allow, which may leave a hole (h⁺) or an electron (e⁻) to the crystal. At a given Fermi level each has its own stable charge, and electrons come and go at that level. A neutral defect is the lowest of its neutral state and its charged ones with their carriers given to the crystal, at the band's edge or self-trapped. Each charge has the lowest sites, shape and spin that were found for it, so a level may join states on unlike sites. Levels are thermodynamic. Stable charges, structures and unlabelled values are HSE06's. A level at or just beyond an edge is of a localised state, and may lie inside the real gap, above all where HSE06's is too narrow. Another functional's values are for the same charges, from its own valence band, and may lie outside its own gap. They're left out where no such state was obtained in it, or its lowest isn't counted. A state isn't counted if a carrier has over 30% of its weight spread on the far half of the atoms, so shallow, hydrogen-like levels are missing, and such a donor or acceptor shows as charged across the gap. Nor is one in which the host breaks down at an extreme charge, by joining its anions with more holes than the parts bring or by further atoms leaving their sites, though most that have a milder charge's shape do count, as do most pairs with v_O at +2. Such states weren't searched in full. A state's energy is its cell's less the perfect cell's, with its electrons exchanged at the valence band's top and no reservoir for its atoms. Its nearest atoms are in Å from its middle. An atom's moment is the spin in its share of the cell, which can be a neighbour's dangling bond's. A small v is a vacancy.", "notes_with_values_in_HSE06_unless_they_name_another_method": [], "band_gap_eV": {"HSE06": 2.53, "PBE0": 3.21, "r2SCAN": 1.24}, "binding_energies": {"at_fixed_charge": [{"reaction": "Ga_Zn(+1) + Si_Zn(+2) → Ga_Zn–Si_Zn(+3)", "binding_eV": {"HSE06": -1.1, "PBE0": -1.1, "r2SCAN": -1.07, "r2SCAN_in_the_large_cell": -1.07}}], "by_fermi_level_in_HSE06": [{"fermi_level": "the valence band's top", "reaction": "Ga_Zn(+1) + Si_Zn(+2) → Ga_Zn–Si_Zn(+3)", "binding_eV": {"HSE06": -1.1}}, {"fermi_level": "mid-gap", "reaction": "Ga_Zn(+1) + Si_Zn(+2) → Ga_Zn–Si_Zn(+3)", "binding_eV": {"HSE06": -1.1}}, {"fermi_level": "the conduction band's bottom", "reaction": "Ga_Zn(+1) + Si_Zn(+2) → Ga_Zn–Si_Zn(+3)", "binding_eV": {"HSE06": -1.1}}], "between_neutral_defects_in_HSE06": {"binding_eV": {"HSE06": -1.1}, "with_their_carriers_in_the_crystal": ["Ga_Zn–Si_Zn(+3)", "Ga_Zn(+1)", "Si_Zn(+2)"]}, "further_apart_in_r2SCAN": {"charge": 3, "about": "Some pairings beyond nearest neighbours, on the nearest pair's kinds of site, each relaxed once at its spin, with no search. A negative energy means that it's bound more strongly.", "pairings": [{"sites_apart_Å": 4.56, "energy_above_the_nearest_pair_eV": {"r2SCAN": -0.42}}, {"sites_apart_Å": 4.56, "energy_above_the_nearest_pair_eV": {"r2SCAN": -0.41}}, {"sites_apart_Å": 4.56, "energy_above_the_nearest_pair_eV": {"r2SCAN": -0.4}}, {"sites_apart_Å": 4.56, "energy_above_the_nearest_pair_eV": {"r2SCAN": -0.39}}]}}, "stable_charges_in_HSE06": [3], "charge_transition_levels": [], "parts_alone": {"Ga_Zn": {"stable_charges_in_HSE06": [1], "charge_transition_levels": []}, "Si_Zn": {"stable_charges_in_HSE06": [2], "charge_transition_levels": []}}, "states": [{"method": "HSE06", "charge": 3, "stable_for_fermi_levels_eV": [0.0, 2.53], "net_spin_μB": 0, "structure": "One Si lies on a 4-fold site of Zn, with 4 O at 1.65 to 1.69 Å. One Ga lies on a 4-fold site of Zn, with 4 O at 1.84 to 1.98 Å. Those two atoms are 3.17 Å apart.", "energy_eV": {"HSE06": 2209.111}, "of_which_Kumagai_Oba_correction_eV": 1.608, "nearest_atoms": ["Si 0.79 0.46 1.30", "Ga -0.79 -0.46 -1.30", "O 0.75 0.43 2.95", "O 2.15 -0.33 0.78", "O 0.79 2.02 0.77", "O -0.56 -0.32 0.66", "O -0.82 -2.22 -1.81", "O -2.34 0.39 -1.81", "O 0.72 0.41 -1.88"]}], "search": {"charges_tried": [1, 2, 3], "r2SCAN_relaxations_in_the_small_cell": 136, "r2SCAN_relaxations_in_the_main_cell": 3, "HSE06_relaxations": 1}, "host_crystal": {"lattice": "relaxed in r²SCAN", "primitive_cell_Å": ["3.2351 0.0000 0.0000", "-1.6176 2.8017 0.0000", "0.0000 0.0000 5.2112"], "atoms_Å": ["Zn 0.0000 1.8678 5.2096", "Zn 1.6176 0.9339 2.6040", "O 0.0000 1.8678 1.9767", "O 1.6176 0.9339 4.5823"], "static_permittivity_in_r2SCAN_xx_yy_zz": [8.8, 8.8, 9.7], "supercells": {"small": {"atoms": 72, "nearest_image_Å": 10}, "main": {"atoms": 140, "nearest_image_Å": 12.4, "matrix": [[2, 4, -1], [1, -3, -1], [-4, -3, -1]], "k_point": [0.23, -0.23, 0.25]}, "large": {"atoms": 280, "nearest_image_Å": 16}}}, "run_times": ["search of many r²SCAN relaxations, four at a time, in the small cell, 7 runs (72 atoms): 346 to 1,055 s each on 16 vCPUs (AMD EPYC).", "r²SCAN relaxation, in the main cell, 8 runs: 40 to 134 s each on 8 vCPUs (AMD EPYC, Intel Xeon).", "HSE06 band edges, in the primitive cell (4 atoms): 8 s on 32 vCPUs (AMD EPYC).", "r²SCAN band edges, in the primitive cell, 2 runs (4 atoms): 5 to 10 s each on 32 vCPUs (AMD EPYC).", "HSE06 relaxation, in the main cell, 2 runs: 5 to 6 s each on one H100.", "r²SCAN relaxation, in the large cell: 57 s on 32 vCPUs (AMD EPYC).", "r²SCAN relaxation, in the large cell: 6 s on one H100.", "PBE0 relaxation, in the main cell, 2 runs: 5 s each on one H100.", "PBE0 band edges, in the primitive cell (4 atoms): 7 s on 32 vCPUs (AMD EPYC)."]}